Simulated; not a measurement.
{"formula": "FrTlNiF6", "space_group": "Imma", "property": "relaxed structure and formation energy", "method": {"name": "r²SCAN+U (U = 2.4 eV on Ni)", "program": "our DFT code", "known_error": "On oxides and halides with a U in our tests, it missed measured formation enthalpies by 0.03 eV per atom and volumes by 1% on average."}, "notes": ["DFT took every step of the relaxation. No distortion of lower symmetry was looked for, except any that an order of spins or orbitals brings, so the crystal may be unstable against one.", "The values with spin–orbit coupling rest on a further run, with no atom moved and the spins started along c. All the others leave it out. In our tests on six compounds, our DFT code and VASP differed by 0.01 eV per atom on average in the coupling's effect on the formation energy.", "The hull is built from a list of measured and predicted phases of these elements, in the same method. Most of those were relaxed by a learned potential and then loosely by DFT, which in a few left the potential's cell as it was.", "The energies of the metals with a U, and of O₂, F₂ and Cl₂, each have a shift that is fitted to measured formation enthalpies.", "In our tests on fluorides of Cr and Co, the method favoured the metal's higher valence by about 0.2 eV per metal atom, which bears on the energy above the hull.", "A label such as F1 counts that element's sites, in the structure's order.", "Our list of phases has no other structure of this formula, so none was compared.", "Nearly all the compounds of Fr from which the hull is built are copies of like elements' compounds, so a missing competing phase is likelier than usual.", "Francium has no stable isotope, so this crystal is radioactive.", "In our tests on five chlorides and bromides, the gap in r²SCAN with a U was up to 1.5 eV too narrow. We have tested no fluoride, whose gap may be several eV too narrow.", "r²SCAN+U can choose the wrong magnetic order, or give one to a crystal that really has none."], "values": {"formation_energy_eV_per_atom": -2.368, "energy_above_hull_meV_per_atom": 0, "band_gap_eV": 2.18, "gap_is_direct": false, "least_direct_gap_eV": 2.2, "density_g_per_cm3": 6.22, "volume_Å3_per_atom": 17.8, "magnetic_order": "antiferromagnetic", "kind_of_order_is_decided_in_this_method": true, "net_moment_μB_per_formula_unit": 0.0, "formation_energy_with_spin_orbit_eV_per_atom": -2.353, "band_gap_with_spin_orbit_eV": 2.15, "dimensions_of_bonding": 3, "is_polar": false, "nearest_neighbours_Å": {"Ni–F": 1.95, "Tl–F": 2.15, "Fr–F": 3.16}, "neighbours": {"Fr": "12 F at 3.16 to 3.78 Å [2 more F at 4.15 Å]", "Tl": "6 F (4 at 2.15 and 2 at 2.23 Å) [TlF₆ octahedron, angles 81 to 99°]", "Ni": "6 F (2 at 1.95 and 4 at 2.02 Å) [NiF₆ octahedron]", "F1": "2 Ni at 1.95 Å (151° apart) and 1 Fr at 3.16 Å", "F2": "2 Tl at 2.23 Å (126° apart) and 3 Fr (1 at 3.34 and 2 at 3.78 Å)", "F3": "1 Ni at 2.02 Å, 1 Tl at 2.15 Å (Ni–F–Tl 133°) and 2 Fr at 3.33 and 3.43 Å"}, "shortest_distances_of_other_pairs_Å": {"Ni–Ni": 3.78, "Tl–Ni": 3.82, "Tl–Tl": 3.97}, "lowest_mixture_of_other_formulas": [{"formula": "FrTlF4", "space_group": "Pbcm", "share_of_atoms": 0.667, "formation_energy_eV_per_atom": -2.393, "structure_is_by_analogy": true}, {"formula": "NiF2", "space_group": "P4_2/mnm", "share_of_atoms": 0.333, "formation_energy_eV_per_atom": -2.309, "structure_is_from": "the Materials Project"}], "energy_above_that_mixture_meV_per_atom": -3}, "structure": {"cell": {"a": 7.567, "b": 7.941, "c": 10.666}, "sites": [["Fr", "4e", 0, 0.25, 0.5922], ["Tl", "4a", 0, 0, 0], ["Ni", "4c", 0.25, 0.25, 0.25], ["F", "4e", 0, 0.25, 0.2959], ["F", "4e", 0, 0.25, 0.9056], ["F", "16j", 0.2164, 0.0685, 0.1197]], "relaxed_in": "r²SCAN+U (U = 2.4 eV on Ni)", "before_relaxation": {"source": "a guess, made by putting other elements into another crystal's structure, with its cell estimated from like compounds, by learned potentials and a fit to DFT's volumes", "space_group": "Imma", "cell": {"a": 7.6, "b": 8, "c": 10.717}, "sites": [["Fr", "4e", 0, 0.25, 0.5849], ["Tl", "4a", 0, 0, 0], ["Ni", "4c", 0.25, 0.25, 0.25], ["F", "4e", 0, 0.25, 0.2951], ["F", "4e", 0, 0.25, 0.9032], ["F", "16j", 0.2211, 0.0701, 0.1187]]}}, "notes_on_the_results": {"notes": ["Through its 6 F, Tl shares corners with 2 Tl (Tl–F–Tl 126°) and 4 Ni. Through its 6 F, Ni shares corners with 4 Tl and 2 Ni (Ni–F–Ni 151°). That count leaves out Fr.", "The formation energy is relative to bcc Fr (a calculated form, as the solid has never been made), hcp Tl, Ni's fitted energy and F₂'s fitted energy.", "The relaxed crystal is itself among the listed phases, one built by analogy with a form of CsTlNiF₆.", "Occupations of the d shells' natural orbitals, out of 1 for each spin, with U = 2.4 eV on Ni: Ni, majority 1.00 × 3, 0.99 × 2 and minority 1.00 × 3, 0.11, 0.09.", "The band gap is indirect, from a point near k = (0, 0.56, 0) to Γ. The least direct gap lies at Γ. Here k is in the reciprocal axes of the conventional cell."]}, "run_times": {"relaxation_and_ground_state": ["Our DFT code, r²SCAN+U single point, 7 runs (18 atoms): from 24 s (3×3×3 k-mesh, light settings) to 73 s (4×4×4 k-mesh, spin-polarised, light settings) on 4 vCPUs (Intel Xeon), summing to 5.4 min.", "Our DFT code, r²SCAN+U single point, 7 runs (spin-polarised): from 28 s (36 atoms, 24 k-points, light settings) to 47 s (18 atoms, 5×5×5 k-mesh) on 16 vCPUs (Intel Xeon), summing to 4.4 min.", "Our DFT code, r²SCAN+U relaxation (18 atoms, 3×3×3 k-mesh, spin-polarised, 7 steps): 88 s on 16 vCPUs (Intel Xeon).", "Our DFT code, r²SCAN+U single point with band energies, 3 runs (18 atoms, spin-polarised): from 25 s (3×3×3 k-mesh, bands at 13 k-points) to 63 s (5×5×5 k-mesh, bands at 78 k-points) on 16 vCPUs (Intel Xeon), summing to 2.4 min.", "Our DFT code, r²SCAN+U+SOC single point with band energies (18 atoms, 3×3×3 k-mesh, bands at 13 k-points): 2.1 min on 16 vCPUs (Intel Xeon).", "Together these used 3.1 vCPU-hours."]}}